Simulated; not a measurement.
{"material": "amorphous La₀.₆Nb₀.₄O₁.₉ on GaN", "family": "amorphous insulators on GaN and silicon carbide", "design": {"channel": "GaN", "host": "La", "guest": "Nb", "share": 0.4, "nitrogen": 0}, "what": "one cell of amorphous La₀.₆Nb₀.₄O₁.₉", "formula": "La19Nb13O61", "method": "Quenched from the melt with the learned potential PET-MAD, which also gave the vibrations, and relaxed with its cell in r²SCAN (our DFT code). The gap with vibrations is from one snapshot, so its difference from the gap at rest is noisy. A gap is at Γ. It passes over one filled level for every 20 anions, and up to as many empty ones that are spread over fewer than ten atoms. The optical permittivity is from r²SCAN in VASP.", "check_against_measurements": {"summary": "Barriers for holes were compared with 18 photoemission values from three groups, mostly of simple oxides on GaN. A change of insulator within one group's values was 0.63 eV off, against 1.03 eV for predicting no change, but among the metal oxides alone it was hardly better than predicting no change. Barriers for electrons failed the same check (1.6 eV off, no better than no change), and oxynitrides, the interface's own dipole and the other properties are unchecked.", "properties": {"barrier for holes": {"bar": "missed, with an error in a change of 0.63 eV, where 0.5 was allowed and predicting no change gives 1.03", "least_change_taken_as_resolved": "0.65 eV"}}, "failed": {"barrier for electrons": "an error in a change of 1.63 eV, against a bar of 0.50 and 1.60 for predicting no change"}}, "known_limit": "Against 12 measured cases on GaN and SiC, ten of this method's conduction edges were within about 0.8 eV, as often high as low. MgO's was about 3 eV too low, and that of an oxide of Al and Ti 1.5 eV too high. So a change in the barrier for electrons between insulators was no better than predicting none.", "caveats": ["By our own rule, a cell is partly crystallised if its cations' strongest Bragg peak is over half a perfect crystal's. Glassy ones have 0.15 to 0.4 of it, and some lie between.", "The hybrid's gaps of these glasses can miss those of real films by about 2 eV either way. Silica's is 9.9 eV against a measured 8.9 (Afanas'ev and Stesmans, 2000), and MgO's barriers on GaN are 2.3 eV for holes and 0.1 for electrons, against a measured 1.2 and 2.8 (Supardan and colleagues, 2019)."], "quench_ps": 14.4, "partly_crystallised": false, "density_g_cm3": 5.524, "optical_permittivity_zz": 4.331, "gap_ev": {"r2scan": 3.932, "hse06": 5.025, "dielectric_dependent_pbe0": 5.618, "dielectric_dependent_pbe0_with_vibrations": 5.3}, "cations": {"La": {"anions_around": 7.211, "median_bond_angstrom": 2.498}, "Nb": {"anions_around": 5.615, "median_bond_angstrom": 1.961}}, "largest_force_left_ev_angstrom": 0.032, "structure_from_learned_potential": {"lattice_angstrom": [[11.342, 0.0, 0.0], [0.0, 11.342, 0.0], [0.0, 0.0, 11.342]], "sites_fractional": [["La", 0.2043, 0.7074, 0.1411], ["O", 0.3983, 0.7412, 0.0483], ["Nb", 0.0473, 0.2199, 0.4412], ["La", 0.6934, 0.7638, 0.3561], ["O", 0.1876, 0.145, 0.4687], ["La", 0.629, 0.1307, 0.3381], ["Nb", 0.6479, 0.1751, 0.0407], ["Nb", 0.7299, 0.7383, 0.6879], ["O", 0.1226, 0.3599, 0.5095], ["La", 0.3803, 0.3656, 0.1159], ["O", 0.5259, 0.4981, 0.0439], ["O", 0.3167, 0.5346, 0.2235], ["La", 0.9248, 0.9599, 0.1986], ["O", 0.5412, 0.9312, 0.0808], ["O", 0.3504, 0.7447, 0.3121], ["O", 0.9746, 0.0805, 0.3655], ["O", 0.0174, 0.7789, 0.1605], ["Nb", 0.4523, 0.6139, 0.9492], ["O", 0.1353, 0.6679, 0.3684], ["O", 0.1621, 0.7325, 0.5938], ["La", 0.7329, 0.4994, 0.912], ["O", 0.9201, 0.9201, 0.981], ["La", 0.3974, 0.0397, 0.9619], ["O", 0.2904, 0.5405, 0.993], ["O", 0.942, 0.1779, 0.5718], ["O", 0.0226, 0.1071, 0.0759], ["O", 0.5097, 0.39, 0.6079], ["O", 0.1999, 0.0084, 0.923], ["La", 0.7042, 0.8473, 0.988], ["Nb", 0.4589, 0.8417, 0.1953], ["O", 0.3466, 0.5463, 0.4646], ["La", 0.7703, 0.1565, 0.7573], ["O", 0.9223, 0.6678, 0.7337], ["La", 0.9803, 0.673, 0.5163], ["O", 0.9599, 0.9029, 0.5435], ["O", 0.7553, 0.1171, 0.1505], ["Nb", 0.0371, 0.0354, 0.9251], ["Nb", 0.9012, 0.6426, 0.1592], ["O", 0.9128, 0.4838, 0.5504], ["Nb", 0.2497, 0.7765, 0.4513], ["O", 0.3684, 0.8253, 0.5642], ["O", 0.5835, 0.7983, 0.6602], ["O", 0.8564, 0.6841, 0.9771], ["O", 0.5448, 0.6912, 0.2282], ["O", 0.5779, 0.6066, 0.4507], ["O", 0.1542, 0.3534, 0.03], ["O", 0.3718, 0.6766, 0.8061], ["O", 0.0523, 0.5485, 0.1416], ["O", 0.967, 0.445, 0.9112], ["O", 0.4035, 0.9625, 0.7838], ["Nb", 0.9604, 0.7593, 0.8629], ["La", 0.2464, 0.8269, 0.7578], ["O", 0.7956, 0.8424, 0.8014], ["O", 0.9757, 0.1568, 0.8355], ["Nb", 0.8706, 0.0214, 0.4997], ["O", 0.654, 0.0623, 0.9229], ["O", 0.4752, 0.2414, 0.9323], ["O", 0.1935, 0.9134, 0.3957], ["O", 0.7878, 0.7458, 0.5369], ["O", 0.489, 0.4704, 0.8217], ["O", 0.332, 0.2656, 0.7098], ["O", 0.1013, 0.6798, 0.9175], ["La", 0.7163, 0.4233, 0.5325], ["O", 0.1685, 0.458, 0.7833], ["O", 0.5694, 0.1798, 0.7147], ["O", 0.5206, 0.1851, 0.1528], ["O", 0.4466, 0.1296, 0.454], ["O", 0.0446, 0.8925, 0.8011], ["O", 0.5019, 0.4162, 0.312], ["O", 0.7337, 0.0229, 0.5996], ["O", 0.6058, 0.6808, 0.9106], ["O", 0.7424, 0.2932, 0.9775], ["La", 0.5052, 0.992, 0.615], ["La", 0.3015, 0.0755, 0.316], ["O", 0.8685, 0.6342, 0.3205], ["O", 0.7304, 0.246, 0.4466], ["O", 0.319, 0.9318, 0.1606], ["La", 0.3474, 0.3132, 0.4998], ["O", 0.5233, 0.9231, 0.3243], ["La", 0.9937, 0.377, 0.6984], ["La", 0.9529, 0.3213, 0.0888], ["Nb", 0.4737, 0.3075, 0.7673], ["La", 0.4679, 0.6032, 0.6415], ["O", 0.8236, 0.4999, 0.1101], ["O", 0.7859, 0.3533, 0.7295], ["O", 0.7782, 0.9641, 0.3676], ["O", 0.0155, 0.3066, 0.2982], ["La", 0.1496, 0.4663, 0.3227], ["O", 0.6855, 0.5812, 0.704], ["O", 0.7852, 0.7927, 0.1712], ["Nb", 0.1343, 0.4907, 0.934], ["Nb", 0.4548, 0.5684, 0.3328], ["O", 0.283, 0.2846, 0.2899]]}, "structure_after_r2scan": {"lattice_angstrom": [[11.594, 0.369, -0.265], [0.369, 10.755, 0.044], [-0.265, 0.044, 11.645]], "sites_fractional": [["La", 0.2075, 0.7207, 0.1353], ["O", 0.3934, 0.7468, 0.0471], ["Nb", 0.036, 0.2405, 0.446], ["La", 0.7025, 0.7577, 0.3519], ["O", 0.1786, 0.1606, 0.4725], ["La", 0.6154, 0.1345, 0.3334], ["Nb", 0.6405, 0.1767, 0.0366], ["Nb", 0.746, 0.748, 0.6706], ["O", 0.116, 0.3944, 0.4883], ["La", 0.3792, 0.3665, 0.1161], ["O", 0.5198, 0.4891, 0.0424], ["O", 0.324, 0.5426, 0.2233], ["La", 0.918, 0.9684, 0.2115], ["O", 0.5351, 0.9298, 0.0795], ["O", 0.356, 0.7568, 0.3125], ["O", 0.9659, 0.0964, 0.3705], ["O", 0.0171, 0.7867, 0.1564], ["Nb", 0.4478, 0.6145, 0.9475], ["O", 0.141, 0.6613, 0.365], ["O", 0.1651, 0.7231, 0.5864], ["La", 0.7301, 0.4984, 0.907], ["O", 0.9104, 0.9315, 0.9749], ["La", 0.3859, 0.0361, 0.9612], ["O", 0.289, 0.5417, 0.9875], ["O", 0.9513, 0.1821, 0.5778], ["O", 0.0295, 0.0989, 0.0923], ["O", 0.5059, 0.3961, 0.6114], ["O", 0.1953, 0.9799, 0.9362], ["La", 0.7025, 0.8489, 0.9889], ["Nb", 0.4593, 0.8423, 0.1941], ["O", 0.3564, 0.5713, 0.4678], ["La", 0.7787, 0.1213, 0.7758], ["O", 0.9261, 0.6752, 0.7265], ["La", 0.9941, 0.6384, 0.5134], ["O", 0.9608, 0.8971, 0.5301], ["O", 0.7419, 0.0951, 0.1457], ["Nb", 0.0376, 0.0307, 0.9424], ["Nb", 0.9071, 0.6452, 0.1555], ["O", 0.8995, 0.4579, 0.5615], ["Nb", 0.247, 0.7649, 0.4495], ["O", 0.3595, 0.8301, 0.5656], ["O", 0.5964, 0.8107, 0.63], ["O", 0.8598, 0.6878, 0.9703], ["O", 0.5469, 0.6807, 0.2313], ["O", 0.5867, 0.6037, 0.4513], ["O", 0.1656, 0.3444, 0.0347], ["O", 0.3669, 0.6778, 0.8014], ["O", 0.0567, 0.5477, 0.1227], ["O", 0.9684, 0.4456, 0.9133], ["O", 0.3857, 0.9667, 0.784], ["Nb", 0.9535, 0.7661, 0.8593], ["La", 0.2308, 0.8338, 0.7473], ["O", 0.7852, 0.8515, 0.7983], ["O", 0.9791, 0.17, 0.8594], ["Nb", 0.868, 0.0309, 0.4983], ["O", 0.6508, 0.0568, 0.921], ["O", 0.4758, 0.2381, 0.9267], ["O", 0.1811, 0.9092, 0.388], ["O", 0.8024, 0.7263, 0.5255], ["O", 0.5095, 0.4732, 0.8216], ["O", 0.3449, 0.2595, 0.6998], ["O", 0.0969, 0.6847, 0.9176], ["La", 0.7129, 0.4028, 0.5476], ["O", 0.1592, 0.4459, 0.7917], ["O", 0.5825, 0.1767, 0.7194], ["O", 0.525, 0.1997, 0.1489], ["O", 0.4427, 0.1315, 0.4599], ["O", 0.0297, 0.906, 0.8014], ["O", 0.4996, 0.4042, 0.3316], ["O", 0.7515, 0.0142, 0.6083], ["O", 0.5933, 0.6852, 0.9201], ["O", 0.7419, 0.2899, 0.9868], ["La", 0.4875, 0.0021, 0.624], ["La", 0.2915, 0.0705, 0.3275], ["O", 0.8961, 0.6251, 0.3138], ["O", 0.7387, 0.2231, 0.4475], ["O", 0.3195, 0.9467, 0.1606], ["La", 0.3438, 0.3286, 0.5016], ["O", 0.5325, 0.9251, 0.3159], ["La", 0.9846, 0.358, 0.7203], ["La", 0.9573, 0.3204, 0.0844], ["Nb", 0.4804, 0.3071, 0.7652], ["La", 0.4804, 0.624, 0.643], ["O", 0.8268, 0.5035, 0.1077], ["O", 0.7831, 0.337, 0.7433], ["O", 0.7758, 0.9664, 0.3687], ["O", 0.009, 0.3133, 0.2915], ["La", 0.1516, 0.4581, 0.2954], ["O", 0.6958, 0.5937, 0.7082], ["O", 0.7868, 0.7898, 0.1707], ["Nb", 0.1338, 0.4882, 0.9378], ["Nb", 0.4606, 0.5718, 0.3396], ["O", 0.2874, 0.2823, 0.2883]]}, "run_times": ["r²SCAN and HSE06 on the channel's crystal in our DFT code (4 atoms): 11 s on 16 vCPUs (Intel Xeon).", "melt, quench and vibrations of the glass with PET-MAD, 6 runs (93 atoms): 1,767 to 1,867 s each on 4 vCPUs (AMD EPYC).", "r²SCAN relaxation of the glass in our DFT code, 6 runs (93 atoms): 108 to 1,068 s each on 16 vCPUs (AMD EPYC, Intel Xeon).", "levels of the glass in our DFT code, once with HSE06 and twice with dielectric-dependent PBE0, 6 runs (93 atoms): 224 to 519 s each on 16 vCPUs (AMD EPYC, Intel Xeon).", "melt and quench of the insulator on the channel with PET-MAD, 10 runs (276 atoms): 713 to 1,403 s each on 16 vCPUs (AMD EPYC, Intel Xeon).", "r²SCAN relaxation of the stack in our DFT code, 10 runs (366 atoms): 435 to 1,606 s each on 16 vCPUs (AMD EPYC, Intel Xeon)."]}